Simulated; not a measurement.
{"formula": "TiAu3Zn5", "space_group": "P6_3/mcm", "property": "Mössbauer parameters", "of": {"nucleus": "197Au"}, "method": {"name": "r²SCAN", "program": "dft", "known_error": "Those of linear gold(I) were 11 to 38% too small, and those of square-planar gold(III) up to 1.9 mm/s off, most of all where the measured one is near zero. These runs use the DFT code's usual PAW data, as the ground state did."}, "notes": ["The hyperfine field rests on the calculated magnetic order, leaves out its orbital and dipolar parts, which can be as large, and isn't given as a value. It has hardly been tested at this nucleus, and may be several times off.", "Spin–orbit coupling is left out, which can move the gradients at and beside Au. In our tests it moved some heavy elements' by next to nothing, and Bi's in Bi₂Se₃ by over half.", "The gradients are those of the magnetic state, whose order, uneven filling of the orbitals or slight distortion can give a site a gradient or an asymmetry that the structure's symmetry forbids.", "A range runs over a site's atoms, which the magnetic state makes differ.", "The line was fitted to shifts from −1.47 to +2.45 mm/s, so one outside that range may be further off."], "caution": "The crystal's structure or ground state is in some doubt; see the notes after the results.", "values": {"sites": {"Au": {"isomer_shift_mm_per_s": null, "quadrupole_splitting_mm_per_s": {"from": -2.36, "to": -2.25}, "Vzz_1e21_V_per_m2": {"from": -21.2, "to": -20.3}, "asymmetry": 0.54, "Vzz_axis": "at right angles to c (towards a neighbouring Zn)", "contact_hyperfine_field_T": null}}}, "structure": {"cell": {"a": 7.714, "c": 5.435}, "sites": [["Ti", "2b", 0, 0, 0], ["Au", "6g", 0.3409, 0, 0.25], ["Zn", "4d", "1/3", "2/3", 0], ["Zn", "6g", 0.6731, 0, 0.25]], "relaxed_in": "r²SCAN", "starting_structure": "a calculated one from the Alexandria database"}, "ground_state": {"method": "r²SCAN", "program": "dft", "energy_above_hull_meV_per_atom": 20, "magnetic_order": "antiferromagnetic"}, "notes_on_the_results": {"notes": ["The parameters are for atoms at rest. Velocities are for the γ ray of 77.3 keV. The splitting has the sign of eQVzz, for the ground level's tabulated quadrupole moment Q of +547 mb (Stone, IAEA, INDC(NDS)-0833, 2021).", "At Au the isomer shift comes out as +3.85 to +3.94 mm/s.", "At Au the calculation gives a contact hyperfine field of size 0.0 to 18.9 T.", "By Löwdin's projections in the DFT code, Au's d orbitals hold 9.74 electrons, and dxy + dx²−y² − (dxz + dyz)/2 − dz² is +0.04, with z along the axis of Vzz. These counts move charge from anions to cations, so they compare only between sites with like neighbours, and to about 0.03 electron. A positive imbalance makes Vzz more positive, but uneven p orbitals, which aren't counted, often outweigh it.", "The isomer shift is against a source in Pt, from the density at the nucleus by a straight line that is fitted to the measured shifts of 12 sites. It misses those by nearly a fifth of their range, so the shift isn't given as a value.", "The remaining notes are on the crystal's structure and ground state.", "Only some starts reach its moments, and DFT often gives such a metal moments that the real one lacks, so this one's may not be real.", "In its magnetic order, a distortion shifts atoms by up to 0.03 Å, which is averaged out in the structure that is given."]}, "run_times": {"this_property": ["r²SCAN single point with electric field gradients (36 atoms, 245 k-points, spin-polarised): 2.9 min on 16 vCPUs (Intel Xeon).", "r²SCAN single point with electric field gradients on a coarser k-mesh as a check (36 atoms, 108 k-points, spin-polarised): 2.2 min on 16 vCPUs (Intel Xeon).", "r²SCAN single point, 2 runs (36 atoms, 245 k-points, spin-polarised): 94 s to 2.5 min each on 16 vCPUs (AMD EPYC).", "Together these used 2.4 vCPU-hours."]}}